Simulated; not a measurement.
{"formula": "VBeH", "space_group": "Cmcm", "property": "plasma frequency and Fermi velocity", "method": {"name": "r²SCAN", "program": "The DFT code and BoltzTraP2 26.3.1", "known_error": "In our tests on 28 metals, its plasma frequencies missed the measured ones by 13% in the median and were mostly too high, most of all in the magnets Fe and FeSn, at 1.7 and 2.6 times the measured."}, "notes": ["BoltzTraP2 interpolated the bands from 1808 irreducible k-points. The sums over the Fermi surface are at 300 K, without spin–orbit coupling. The plasma frequency is Drude's, unscreened. All electrons are taken to have one mean free path λ, which isn't calculated. Correlations that make electrons heavier are left out."], "values": {"plasma_frequency_eV": 2.48, "rms_fermi_velocity_1e5_m_per_s": 4.09, "resistivity_times_mean_free_path_1e-16_ohm_m2": 33.9, "lowest_plasma_frequency_eV": 2.09, "highest_plasma_frequency_eV": 2.74, "resistivity_times_mean_free_path_along_best_axis_1e-16_ohm_m2": 29.0, "resistivity_times_mean_free_path_along_worst_axis_1e-16_ohm_m2": 44.9}, "structure": {"cell": {"a": 3.127, "b": 8.788, "c": 3.314}, "sites": [["V", "4c", 0, 0.1509, 0.25], ["Be", "4c", 0, 0.4344, 0.25], ["H", "4c", 0, 0.7619, 0.25]], "relaxed_in": "r²SCAN", "starting_structure": "a calculated one from the Alexandria database"}, "ground_state": {"method": "r²SCAN", "program": "dft", "energy_above_hull_meV_per_atom": 17, "magnetic_order": "none"}, "notes_on_the_results": {"notes": ["The plasma frequency is 2.74 eV along b, 2.55 along c and 2.09 along a, with a root mean square of 2.48. On their own k-mesh, these sums have 0.11 states per eV and atom at the Fermi level.", "The resistivity times λ is 29.0 × 10⁻¹⁶ Ω m² along b, 31.4 along c and 44.9 along a, with a harmonic mean of 33.9."]}, "run_times": {"this_property": ["r²SCAN single point with band energies, 4 runs (6 atoms, 972 k-points): from 8 s (bands at 268 k-points) to 11 s (bands at 320 k-points) on 4 vCPUs (Intel Xeon), summing to 40 s.", "r²SCAN single point with band energies (6 atoms, 972 k-points, bands at 1,808 k-points): 9 s on 16 vCPUs (Intel Xeon).", "BoltzTraP2, band interpolation and Boltzmann transport, 3 runs (6 atoms, 5 bands): from 4 s (268 irreducible k-points) to 21 s (1,808 irreducible k-points) on 4 vCPUs (Intel Xeon), summing to 31 s.", "Together these used 7.1 vCPU-minutes."]}}